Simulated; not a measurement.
{"material": "TaPd₃ on Si(110)", "family": "metallic compounds on silicon and germanium", "design": {"semiconductor": "Si", "face": "(110)", "contact": "TaPd3"}, "name": "TaPd₃ on Si(110)", "semiconductor": "Si", "semiconductor_face": "(110)", "contact": "TaPd3", "contact_structure": "relaxed from COD 1523443", "contact_space_group": "I4/mmm", "spin": "none, so any magnetic order is left out", "terminating_element": null, "segregated_element": null, "method": "Periodic cells of alternating semiconductor and contact, each with two interfaces and its own orientation of the contact, which takes the strain. The learned potential PET-MAD chose each cell's endings and arrangement. Our DFT code then relaxed all but the semiconductor's middle in r²SCAN (PAW, 480 eV). A barrier joins r²SCAN's Fermi level to the bulk's HSE06 band edges through the electrostatic potential in that middle, with spin–orbit coupling in the valence edge. It and the interface energy are means of the cell's two interfaces. The interface energy is against the bulk semiconductor and the strained contact, whose strain energy is the learned potential's, at the chemical potentials given, which are in the middle of any range that is left free, and against the pure element for any added atoms. That with no reservoir has each cell at the potentials that favour it least, of those that the two crystals allow. A relaxation has settled once its forces are under 0.12 eV/Å and the next step promises under 0.03 eV, or once they are under 0.35 eV/Å and two steps have gained under 0.03 eV.", "check_against_measurements": {"summary": "This method failed its comparison with measurements on such contacts. Against published barriers of 12 compound contacts on Si and Ge, half of them sputtered nitrides and most with one reading, it was 0.30 eV off (root mean square). The difference between two contacts was 0.36 eV off, which is worse than the 0.26 eV of predicting none, and had the right sign in only 7 of 18 pairs that differ by 0.2 eV or more. Three of the nitrides, including the worst miss, had an amorphous layer at the interface, which the calculation lacks, but it fails without them too. SiGe and interface energies are unchecked. So these values are this method's, and aren't known to be a real contact's.", "properties": {}}, "notes": ["every interface is clean and at 0 K; the search lets the outer 3 to 4 Å of each crystal mix, which for a reactive metal can take up most or all of the contact, as that may be only 11 Å thick", "the search is short and can miss the lowest arrangement, and the barriers have no image lowering or band bending", "the k-mesh is shifted to leave out the zone's centre, so states at a band's very edge aren't sampled; a negative barrier means that the Fermi level lies in the band, and its size is rough", "VASP supplied the band edges' small steps from the k-mesh to the true extrema, and the spin–orbit shift"], "caution": "Some of these results are doubtful; see the notes after them.", "electron_barrier_eV": 0.57, "hole_barrier_eV": 0.55, "hse06_band_gap_eV": 1.12, "interface_energy_J_per_m2": 0.12, "interface_energy_with_no_reservoir_J_per_m2": 0.67, "values_are": "means over the cells", "cells_without_a_result": 0, "barrier_standard_error_eV": 0.12, "barrier_standard_error_is": "from these cells' scatter", "chemical_potentials_against_the_elements_eV": {"Si": 0.0, "Ta": -0.98, "Pd": -0.33}, "cells": [{"contact_face": "(110)", "contact_strains_percent": [-1.2, -3.9], "area_angstrom2": 41.8, "formula": "Pd34Si55Ta8", "electron_barrier_eV": 0.69, "hole_barrier_eV": 0.43, "interface_energy_J_per_m2": 0.13, "rough_electron_barriers_at_the_semiconductors_upper_and_lower_faces_from_the_field_in_its_middle_eV": [0.62, 0.76], "depth_of_the_deepest_atom_whose_bonding_differs_from_the_bulks_angstrom": 3.7, "k_mesh": [6, 4, 1], "largest_force_eV_per_angstrom": 0.104, "relaxation_settled": true, "thickest_mixed_layer_angstrom": 4.7, "contact_atoms": 42, "contact_atoms_over_3.6_angstrom_from_the_semiconductors": 17, "structure_from_the_learned_potential": {"lattice_angstrom": [[0.0, 5.44, 0.0], [-7.693, 0.0, 0.0], [-0.948, 0.52, 39.705]], "species": ["Ta", "Ta", "Pd", "Pd", "Si", "Si", "Pd", "Pd", "Si", "Si", "Pd", "Pd", "Si", "Pd", "Si", "Pd", "Pd", "Si", "Si", "Pd", "Si", "Si", "Si", "Si", "Si", "Si", "Si", "Si", "Si", "Si", "Si", "Si", "Si", "Si", "Si", "Si", "Si", "Si", "Si", "Si", "Si", "Si", "Si", "Si", "Si", "Si", "Si", "Si", "Si", "Si", "Si", "Si", "Si", "Si", "Si", "Si", "Si", "Si", "Si", "Si", "Si", "Si", "Si", "Pd", "Si", "Pd", "Pd", "Si", "Si", "Pd", "Pd", "Pd", "Si", "Pd", "Pd", "Ta", "Ta", "Pd", "Pd", "Pd", "Pd", "Ta", "Ta", "Pd", "Pd", "Pd", "Pd", "Pd", "Pd", "Ta", "Ta", "Pd", "Pd", "Pd", "Pd", "Pd", "Pd"], "cartesian_positions_angstrom": [[-6.619, 0.353, -17.152], [-2.839, 3.039, -16.844], [-6.632, 3.045, -16.824], [-2.806, 0.326, -16.698], [-0.804, 1.691, -15.823], [-4.886, 4.402, -15.722], [-0.632, 4.641, -15.362], [-4.896, 1.516, -15.348], [-2.872, 4.146, -14.434], [-6.663, 2.668, -14.302], [-2.531, 1.674, -14.07], [-6.055, 4.942, -13.528], [-0.708, 0.42, -13.157], [-0.853, 3.436, -12.868], [-4.574, 1.374, -12.792], [-2.982, 5.081, -12.208], [-6.79, 1.641, -11.898], [-2.577, 2.488, -11.544], [-6.97, 4.245, -11.308], [-4.804, 3.325, -11.142], [-3.963, 5.245, -9.73], [-2.036, 1.23, -9.636], [-5.634, 1.502, -9.63], [-7.628, 0.168, -9.562], [-1.935, 2.708, -7.746], [-7.684, 4.095, -7.713], [-3.841, 4.084, -7.687], [-5.752, 2.75, -7.657], [-5.773, 1.349, -5.766], [-1.912, 1.377, -5.785], [-3.832, 0.014, -5.769], [-0.008, -0.007, -5.769], [-3.846, 4.08, -3.846], [0.0, 4.08, -3.846], [-1.923, 2.72, -3.846], [-5.77, 2.72, -3.846], [-1.923, 1.36, -1.923], [-5.77, 1.36, -1.923], [0.0, 0.0, -1.923], [-3.846, 0.0, -1.923], [0.0, 4.08, 0.0], [-3.846, 4.08, 0.0], [-5.77, 2.72, 0.0], [-1.923, 2.72, 0.0], [-5.77, 1.36, 1.923], [-1.923, 1.36, 1.923], [-3.846, 0.0, 1.923], [0.0, 0.0, 1.923], [-3.846, 4.08, 3.846], [0.0, 4.08, 3.846], [-1.923, 2.72, 3.846], [-5.77, 2.72, 3.846], [-1.925, 1.345, 5.758], [-5.773, 1.371, 5.805], [0.012, 0.01, 5.75], [-3.864, 0.004, 5.76], [-3.883, 4.047, 7.657], [-7.673, 4.094, 7.669], [-1.919, 2.743, 7.668], [-5.794, 2.647, 7.834], [-3.811, 0.039, 9.54], [-7.706, 5.43, 9.628], [-1.874, 1.422, 9.624], [-5.73, 3.861, 10.166], [-5.761, 1.37, 10.039], [-1.825, 3.743, 10.321], [-3.342, 1.689, 11.597], [-3.782, 4.188, 11.709], [-7.643, 3.807, 11.737], [-5.874, 2.294, 12.441], [-5.692, 5.068, 12.811], [-1.81, 5.113, 12.85], [-1.65, 2.184, 13.176], [-3.714, 3.445, 14.043], [-7.554, 0.928, 14.258], [-3.824, 0.796, 14.349], [-7.546, 3.65, 14.36], [-1.85, 4.925, 15.667], [-5.629, 2.228, 15.684], [-1.858, 2.209, 15.689], [-5.635, 4.92, 15.703], [-3.734, 3.569, 17.125], [-7.59, 0.85, 17.046], [-7.599, 3.565, 17.122], [-3.74, 0.846, 17.124], [-1.816, 2.206, 18.534], [-5.676, 4.929, 18.528], [-1.811, 4.929, 18.529], [-5.673, 2.207, 18.531], [-3.739, 0.843, 19.968], [-7.591, 3.572, 19.962], [-7.595, 0.847, 19.932], [-3.74, 3.573, 19.935], [-1.861, 4.928, 21.406], [-5.622, 2.208, 21.372], [-1.856, 2.222, 21.369], [-5.637, 4.92, 21.375]]}, "structure_relaxed_in_r2scan": {"lattice_angstrom": [[0.0, 5.44, 0.0], [-7.693, 0.0, 0.0], [-0.959, 0.536, 39.766]], "species": ["Ta", "Ta", "Pd", "Pd", "Si", "Si", "Pd", "Pd", "Si", "Si", "Pd", "Pd", "Si", "Pd", "Si", "Pd", "Pd", "Si", "Si", "Pd", "Si", "Si", "Si", "Si", "Si", "Si", "Si", "Si", "Si", "Si", "Si", "Si", "Si", "Si", "Si", "Si", "Si", "Si", "Si", "Si", "Si", "Si", "Si", "Si", "Si", "Si", "Si", "Si", "Si", "Si", "Si", "Si", "Si", "Si", "Si", "Si", "Si", "Si", "Si", "Si", "Si", "Si", "Si", "Pd", "Si", "Pd", "Pd", "Si", "Si", "Pd", "Pd", "Pd", "Si", "Pd", "Pd", "Ta", "Ta", "Pd", "Pd", "Pd", "Pd", "Ta", "Ta", "Pd", "Pd", "Pd", "Pd", "Pd", "Pd", "Ta", "Ta", "Pd", "Pd", "Pd", "Pd", "Pd", "Pd"], "cartesian_positions_angstrom": [[-6.608, 0.325, -17.199], [-2.818, 3.019, -16.853], [-6.652, 3.04, -16.786], [-2.822, 0.315, -16.768], [-0.783, 1.591, -15.879], [-4.884, 4.482, -15.718], [-0.708, 4.636, -15.339], [-4.88, 1.558, -15.36], [-2.961, 4.051, -14.414], [-6.664, 2.66, -14.28], [-2.499, 1.664, -14.116], [-6.036, 4.892, -13.494], [-0.702, 0.395, -13.143], [-0.855, 3.417, -12.862], [-4.576, 1.387, -12.823], [-2.995, 5.069, -12.226], [-6.787, 1.617, -11.88], [-2.583, 2.478, -11.561], [-6.991, 4.218, -11.279], [-4.805, 3.314, -11.169], [-3.955, 5.255, -9.746], [-2.03, 1.24, -9.634], [-5.627, 1.495, -9.628], [-7.63, 0.164, -9.545], [-1.932, 2.716, -7.746], [-7.684, 4.095, -7.694], [-3.834, 4.097, -7.693], [-5.746, 2.753, -7.66], [-5.773, 1.352, -5.768], [-1.91, 1.386, -5.787], [-3.827, 0.018, -5.774], [-0.008, -0.003, -5.765], [-3.846, 4.08, -3.846], [0.0, 4.08, -3.846], [-1.923, 2.72, -3.846], [-5.77, 2.72, -3.846], [-1.923, 1.36, -1.923], [-5.77, 1.36, -1.923], [0.0, 0.0, -1.923], [-3.846, 0.0, -1.923], [0.0, 4.08, 0.0], [-3.846, 4.08, 0.0], [-5.77, 2.72, 0.0], [-1.923, 2.72, 0.0], [-5.77, 1.36, 1.923], [-1.923, 1.36, 1.923], [-3.846, 0.0, 1.923], [0.0, 0.0, 1.923], [-3.846, 4.08, 3.846], [0.0, 4.08, 3.846], [-1.923, 2.72, 3.846], [-5.77, 2.72, 3.846], [-1.921, 1.362, 5.753], [-5.772, 1.388, 5.82], [0.015, 0.025, 5.732], [-3.862, 0.026, 5.738], [-3.88, 4.069, 7.613], [-7.671, 4.119, 7.643], [-1.918, 2.766, 7.649], [-5.787, 2.685, 7.841], [-3.835, -0.012, 9.542], [-7.754, 5.411, 9.62], [-1.915, 1.418, 9.58], [-5.786, 3.678, 10.206], [-5.782, 1.257, 10.131], [-1.732, 3.677, 10.422], [-3.349, 1.662, 11.607], [-3.772, 4.135, 11.68], [-7.608, 3.813, 11.833], [-5.852, 2.235, 12.559], [-5.65, 5.003, 12.838], [-1.823, 5.114, 12.893], [-1.647, 2.168, 13.172], [-3.683, 3.44, 14.05], [-7.552, 0.903, 14.291], [-3.826, 0.81, 14.362], [-7.561, 3.644, 14.398], [-1.859, 4.929, 15.718], [-5.635, 2.229, 15.688], [-1.85, 2.204, 15.71], [-5.63, 4.921, 15.719], [-3.74, 3.562, 17.148], [-7.585, 0.85, 17.074], [-7.597, 3.565, 17.157], [-3.75, 0.85, 17.16], [-1.816, 2.205, 18.549], [-5.676, 4.929, 18.558], [-1.812, 4.931, 18.561], [-5.678, 2.212, 18.547], [-3.747, 0.844, 19.978], [-7.595, 3.575, 19.969], [-7.59, 0.853, 19.948], [-3.738, 3.572, 19.949], [-1.867, 4.928, 21.438], [-5.618, 2.217, 21.399], [-1.852, 2.228, 21.392], [-5.636, 4.913, 21.42]]}}, {"contact_face": "(001)", "contact_strains_percent": [4.8, -1.2], "area_angstrom2": 62.8, "formula": "Pd50Si77Ta13", "electron_barrier_eV": 0.45, "hole_barrier_eV": 0.66, "interface_energy_J_per_m2": 0.12, "rough_electron_barriers_at_the_semiconductors_upper_and_lower_faces_from_the_field_in_its_middle_eV": [0.56, 0.35], "depth_of_the_deepest_atom_whose_bonding_differs_from_the_bulks_angstrom": 3.9, "k_mesh": [6, 2, 1], "largest_force_eV_per_angstrom": 0.062, "relaxation_settled": true, "thickest_mixed_layer_angstrom": 2.7, "contact_atoms": 63, "contact_atoms_over_3.6_angstrom_from_the_semiconductors": 30, "structure_from_the_learned_potential": {"lattice_angstrom": [[0.0, 5.44, 0.0], [-11.539, 0.0, 0.0], [1.709, 2.207, 38.927]], "species": ["Pd", "Pd", "Pd", "Pd", "Pd", "Pd", "Pd", "Pd", "Si", "Si", "Si", "Si", "Si", "Pd", "Ta", "Pd", "Pd", "Si", "Si", "Si", "Si", "Si", "Pd", "Si", "Si", "Si", "Si", "Si", "Si", "Si", "Si", "Si", "Si", "Si", "Si", "Si", "Si", "Si", "Si", "Si", "Si", "Si", "Si", "Si", "Si", "Si", "Si", "Si", "Si", "Si", "Si", "Si", "Si", "Si", "Si", "Si", "Si", "Si", "Si", "Si", "Si", "Si", "Si", "Si", "Si", "Si", "Si", "Si", "Si", "Si", "Si", "Si", "Si", "Si", "Si", "Si", "Si", "Si", "Si", "Si", "Si", "Si", "Si", "Si", "Pd", "Pd", "Si", "Pd", "Si", "Si", "Si", "Si", "Pd", "Si", "Pd", "Pd", "Pd", "Pd", "Pd", "Pd", "Pd", "Pd", "Pd", "Pd", "Ta", "Ta", "Ta", "Ta", "Pd", "Pd", "Pd", "Pd", "Pd", "Pd", "Pd", "Pd", "Pd", "Pd", "Pd", "Pd", "Ta", "Ta", "Ta", "Ta", "Pd", "Pd", "Pd", "Pd", "Pd", "Pd", "Pd", "Pd", "Pd", "Pd", "Pd", "Pd", "Ta", "Ta", "Ta", "Ta"], "cartesian_positions_angstrom": [[-1.561, 1.022, -13.73], [-4.492, 3.766, -13.558], [-10.293, 3.753, -13.591], [-1.634, 3.738, -13.653], [-4.533, 1.03, -13.575], [-7.414, 3.763, -13.52], [-10.306, 1.055, -13.517], [-7.489, 1.021, -13.529], [-0.237, 5.056, -12.134], [-2.964, 2.292, -12.228], [-8.854, 2.494, -11.994], [-0.242, 2.414, -11.964], [-6.022, 2.351, -11.94], [-2.777, 5.26, -11.565], [-5.995, 5.15, -11.566], [-8.996, 4.999, -11.422], [-4.282, 3.238, -10.493], [-2.406, 1.658, -9.907], [-11.119, 5.291, -9.901], [-9.274, 1.534, -9.829], [-5.781, 1.502, -9.606], [-7.59, 5.319, -9.55], [-0.113, 2.232, -9.544], [-4.015, -0.022, -9.52], [-11.498, 4.176, -7.798], [-9.62, 2.725, -7.747], [-1.894, 2.749, -7.756], [-5.792, 2.727, -7.607], [-3.851, 4.064, -7.638], [-7.696, 4.078, -7.609], [-1.907, 1.383, -5.807], [-9.623, 1.375, -5.799], [-5.766, 1.325, -5.735], [0.002, 0.017, -5.791], [-7.71, 0.017, -5.731], [-3.823, 0.012, -5.743], [0.0, 4.08, -3.846], [-7.693, 4.08, -3.846], [-3.846, 4.08, -3.846], [-9.616, 2.72, -3.846], [-5.77, 2.72, -3.846], [-1.923, 2.72, -3.846], [-9.616, 1.36, -1.923], [-5.77, 1.36, -1.923], [-1.923, 1.36, -1.923], [-7.693, 0.0, -1.923], [-3.846, 0.0, -1.923], [0.0, 0.0, -1.923], [-7.693, 4.08, 0.0], [-3.846, 4.08, 0.0], [0.0, 4.08, 0.0], [-5.77, 2.72, 0.0], [-1.923, 2.72, 0.0], [-9.616, 2.72, 0.0], [-5.77, 1.36, 1.923], [-1.923, 1.36, 1.923], [-9.616, 1.36, 1.923], [-3.846, 0.0, 1.923], [0.0, 0.0, 1.923], [-7.693, 0.0, 1.923], [-3.846, 4.08, 3.846], [0.0, 4.08, 3.846], [-7.693, 4.08, 3.846], [-1.923, 2.72, 3.846], [-9.616, 2.72, 3.846], [-5.77, 2.72, 3.846], [-1.936, 1.344, 5.756], [-9.598, 1.36, 5.783], [-5.787, 1.37, 5.787], [0.007, 0.014, 5.741], [-7.699, -0.013, 5.792], [-3.864, 0.004, 5.767], [-11.533, 4.012, 7.596], [-3.864, 4.081, 7.686], [-5.792, 2.761, 7.704], [-1.942, 2.723, 7.66], [-7.709, 4.113, 7.763], [-9.605, 2.696, 7.74], [-0.015, 5.283, 9.52], [-3.883, 0.039, 9.59], [-1.867, 1.276, 9.511], [-5.729, 1.512, 9.683], [-9.709, 1.324, 9.696], [-7.663, 0.079, 9.712], [-11.479, 3.196, 10.774], [-4.356, 2.122, 11.7], [-3.972, 4.502, 11.725], [-7.137, 2.073, 11.597], [-1.674, 1.819, 11.783], [-1.226, 4.716, 12.02], [-7.443, 4.56, 11.88], [-9.808, 1.959, 12.046], [-5.63, 5.494, 13.232], [-5.845, 3.036, 13.475], [-11.423, 0.615, 13.478], [-11.358, 3.318, 13.562], [-8.612, 0.486, 13.541], [-2.801, 0.497, 13.555], [-2.628, 3.242, 13.494], [-8.567, 3.244, 13.617], [-4.444, 1.951, 15.229], [-7.06, 4.578, 15.431], [-1.329, 4.64, 15.455], [-10.022, 1.87, 15.506], [-7.182, 1.788, 15.549], [-10.022, 4.617, 15.558], [-1.324, 1.908, 15.544], [-4.246, 4.613, 15.526], [-11.476, 3.246, 17.469], [-8.561, 0.501, 17.483], [-5.679, 3.224, 17.443], [-2.838, 0.54, 17.399], [-11.476, 0.527, 17.482], [-8.556, 3.231, 17.452], [-5.661, 0.513, 17.426], [-2.826, 3.24, 17.404], [-1.406, 1.881, 19.423], [-10.018, 4.589, 19.424], [-7.101, 1.87, 19.417], [-4.243, 4.6, 19.406], [-4.26, 1.882, 19.421], [-1.392, 4.601, 19.421], [-10.02, 1.878, 19.427], [-7.101, 4.588, 19.42], [-2.84, 3.237, 21.403], [-11.473, 0.51, 21.382], [-8.55, 3.236, 21.376], [-5.678, 0.517, 21.412], [-2.84, 0.514, 21.405], [-11.468, 3.232, 21.389], [-8.55, 0.513, 21.369], [-5.68, 3.243, 21.412], [-4.283, 1.88, 23.442], [-1.387, 4.588, 23.37], [-9.972, 1.856, 23.338], [-7.138, 4.604, 23.405], [-7.13, 1.888, 23.321], [-4.251, 4.601, 23.386], [-1.415, 1.866, 23.276], [-9.97, 4.593, 23.274]]}, "structure_relaxed_in_r2scan": {"lattice_angstrom": [[0.0, 5.44, 0.0], [-11.539, 0.0, 0.0], [1.668, 2.341, 38.986]], "species": ["Pd", "Pd", "Pd", "Pd", "Pd", "Pd", "Pd", "Pd", "Si", "Si", "Si", "Si", "Si", "Pd", "Ta", "Pd", "Pd", "Si", "Si", "Si", "Si", "Si", "Pd", "Si", "Si", "Si", "Si", "Si", "Si", "Si", "Si", "Si", "Si", "Si", "Si", "Si", "Si", "Si", "Si", "Si", "Si", "Si", "Si", "Si", "Si", "Si", "Si", "Si", "Si", "Si", "Si", "Si", "Si", "Si", "Si", "Si", "Si", "Si", "Si", "Si", "Si", "Si", "Si", "Si", "Si", "Si", "Si", "Si", "Si", "Si", "Si", "Si", "Si", "Si", "Si", "Si", "Si", "Si", "Si", "Si", "Si", "Si", "Si", "Si", "Pd", "Pd", "Si", "Pd", "Si", "Si", "Si", "Si", "Pd", "Si", "Pd", "Pd", "Pd", "Pd", "Pd", "Pd", "Pd", "Pd", "Pd", "Pd", "Ta", "Ta", "Ta", "Ta", "Pd", "Pd", "Pd", "Pd", "Pd", "Pd", "Pd", "Pd", "Pd", "Pd", "Pd", "Pd", "Ta", "Ta", "Ta", "Ta", "Pd", "Pd", "Pd", "Pd", "Pd", "Pd", "Pd", "Pd", "Pd", "Pd", "Pd", "Pd", "Ta", "Ta", "Ta", "Ta"], "cartesian_positions_angstrom": [[-1.519, 0.882, -13.763], [-4.471, 3.634, -13.627], [-10.168, 3.626, -13.705], [-1.605, 3.634, -13.634], [-4.495, 0.862, -13.622], [-7.366, 3.663, -13.534], [-10.221, 0.947, -13.601], [-7.447, 0.91, -13.582], [0.002, 4.888, -12.245], [-2.927, 2.09, -12.321], [-8.812, 2.392, -12.048], [-0.206, 2.282, -12.046], [-5.932, 2.261, -12.08], [-2.065, 5.361, -11.093], [-6.074, 5.131, -11.525], [-9.127, 4.876, -11.325], [-4.16, 3.383, -10.83], [-2.621, 1.854, -9.777], [-11.337, 5.269, -9.888], [-9.354, 1.542, -9.873], [-5.619, 1.629, -9.752], [-7.616, 5.445, -9.526], [-0.165, 2.229, -9.59], [-3.994, -0.065, -9.562], [-11.521, 4.15, -7.787], [-9.63, 2.735, -7.765], [-1.946, 2.78, -7.689], [-5.793, 2.712, -7.661], [-3.898, 4.125, -7.602], [-7.691, 4.086, -7.648], [-1.92, 1.379, -5.788], [-9.628, 1.379, -5.811], [-5.796, 1.345, -5.754], [-0.004, 0.013, -5.794], [-7.719, 0.002, -5.744], [-3.854, 0.034, -5.716], [0.0, 4.08, -3.846], [-7.693, 4.08, -3.846], [-3.846, 4.08, -3.846], [-9.616, 2.72, -3.846], [-5.77, 2.72, -3.846], [-1.923, 2.72, -3.846], [-9.616, 1.36, -1.923], [-5.77, 1.36, -1.923], [-1.923, 1.36, -1.923], [-7.693, 0.0, -1.923], [-3.846, 0.0, -1.923], [0.0, 0.0, -1.923], [-7.693, 4.08, 0.0], [-3.846, 4.08, 0.0], [0.0, 4.08, 0.0], [-5.77, 2.72, 0.0], [-1.923, 2.72, 0.0], [-9.616, 2.72, 0.0], [-5.77, 1.36, 1.923], [-1.923, 1.36, 1.923], [-9.616, 1.36, 1.923], [-3.846, 0.0, 1.923], [0.0, 0.0, 1.923], [-7.693, 0.0, 1.923], [-3.846, 4.08, 3.846], [0.0, 4.08, 3.846], [-7.693, 4.08, 3.846], [-1.923, 2.72, 3.846], [-9.616, 2.72, 3.846], [-5.77, 2.72, 3.846], [-1.938, 1.345, 5.757], [-9.597, 1.356, 5.781], [-5.787, 1.366, 5.79], [0.007, 0.009, 5.746], [-7.698, -0.016, 5.786], [-3.861, 0.001, 5.77], [-11.533, 4.011, 7.601], [-3.867, 4.076, 7.683], [-5.788, 2.747, 7.718], [-1.942, 2.715, 7.664], [-7.708, 4.106, 7.748], [-9.606, 2.684, 7.74], [-0.03, 5.268, 9.538], [-3.9, 0.009, 9.599], [-1.886, 1.256, 9.507], [-5.714, 1.508, 9.702], [-9.724, 1.31, 9.698], [-7.651, 0.072, 9.69], [-11.443, 3.192, 10.818], [-4.387, 2.144, 11.73], [-4.015, 4.501, 11.76], [-7.178, 2.094, 11.562], [-1.71, 1.843, 11.764], [-1.172, 4.743, 12.042], [-7.472, 4.57, 11.859], [-9.8, 1.953, 12.072], [-5.659, 5.499, 13.212], [-5.92, 3.076, 13.432], [-11.397, 0.638, 13.482], [-11.322, 3.34, 13.598], [-8.586, 0.512, 13.552], [-2.78, 0.501, 13.53], [-2.555, 3.268, 13.466], [-8.573, 3.265, 13.616], [-4.532, 1.991, 15.149], [-7.056, 4.601, 15.42], [-1.3, 4.661, 15.465], [-10.024, 1.877, 15.511], [-7.206, 1.831, 15.592], [-9.991, 4.635, 15.559], [-1.324, 1.91, 15.566], [-4.191, 4.63, 15.511], [-11.452, 3.258, 17.472], [-8.554, 0.517, 17.487], [-5.663, 3.242, 17.424], [-2.833, 0.549, 17.382], [-11.449, 0.54, 17.491], [-8.558, 3.248, 17.461], [-5.648, 0.528, 17.41], [-2.816, 3.244, 17.387], [-1.398, 1.89, 19.423], [-10.003, 4.599, 19.433], [-7.09, 1.886, 19.418], [-4.222, 4.609, 19.394], [-4.243, 1.89, 19.414], [-1.386, 4.612, 19.408], [-10.007, 1.886, 19.454], [-7.092, 4.601, 19.412], [-2.826, 3.249, 21.417], [-11.471, 0.52, 21.396], [-8.541, 3.248, 21.394], [-5.66, 0.525, 21.405], [-2.827, 0.523, 21.412], [-11.471, 3.245, 21.399], [-8.538, 0.523, 21.38], [-5.66, 3.252, 21.4], [-4.285, 1.892, 23.436], [-1.378, 4.604, 23.402], [-9.964, 1.866, 23.356], [-7.111, 4.609, 23.381], [-7.083, 1.9, 23.293], [-4.251, 4.61, 23.365], [-1.395, 1.873, 23.274], [-9.991, 4.601, 23.27]]}}], "notes_on_the_results": {"notes": ["in all of its cells the two crystals have mixed, so the interface isn't abrupt: the barrier there is that of the mixed layer found, and not of the contact's own crystal and face, and the interface energy includes the heat of that reaction, as far as this thin cell and short search let it go", "the search could add or remove atoms at the chemical potentials given, as if from a reservoir, and the interface energy includes what that gained; had the two crystals been their only source, with pure elements left over, the same cells would give 0.67 J/m², or less if those elements reacted in turn"]}, "run_times": ["structure search with the learned potential PET-MAD, 4 runs (97 to 198 atoms): 499 to 959 s each on 16 vCPUs (AMD EPYC, Intel Xeon).", "r²SCAN relaxation in our DFT code, 2 runs (97 to 140 atoms): 105 to 457 s each on 16 vCPUs (Intel Xeon).", "r²SCAN single point in our DFT code (97 atoms): 341 s on 16 vCPUs (AMD EPYC).", "r²SCAN single point in our DFT code (140 atoms): 143 s on 16 vCPUs (Intel Xeon)."]}